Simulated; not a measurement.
{"formula": "Nb3Au", "space_group": "Pm-3n", "property": "relaxed structure and ground state", "method": {"name": "PBE0", "program": "dft", "in_general": "The crystal is relaxed with density functional theory in a plane-wave PAW code, using PBE0, a hybrid functional with a quarter of exact exchange, with spin. DFT starts from a learned potential's guess (PET-MAD or PET-OMat) where that lies near the starting structure, and from the starting structure too where the guess goes far. A few collinear magnetic orders are tried wherever a moment survives, and the relaxation keeps the starting symmetry unless such an order lowers it. All this is at 0 K, for perfectly ordered crystals, without zero-point energy, spin–orbit coupling, a Hubbard U or long-range dispersion forces. Here r²SCAN relaxes each crystal first and searches its magnetic orders. PBE0 then relaxes it again on a coarser k-mesh, and its energy is corrected to the usual mesh by the change that r²SCAN shows between the two. In HSE06, where we tested it, that leaves an error of about 2 meV per atom in an insulator, and up to 20 in a metal. Where both functionals give a crystal no moments and a gap of over 0.15 eV, and r²SCAN shows that the coarser mesh displaces its structure, that is corrected in the same way."}, "notes": ["PBE0 began from r²SCAN's result, and ran on a coarser k-mesh. Its energy is corrected to the usual mesh by the change that r²SCAN shows between the two, which in a metal leaves it uncertain by 5 to 20 meV per atom."], "values": {"volume_Å3_per_atom": 17.64, "density_g_per_cm3": 11.19, "formation_energy_eV_per_atom": -0.116, "band_gap_eV": 0.0, "magnetic_order": "ferromagnetic", "net_spin_moment_μB_per_formula_unit": 0.94, "largest_atomic_spin_moment_μB": 0.18}, "structure": {"cell": {"a": 5.207}, "sites": [["Nb", "6c", 0.25, 0, 0.5], ["Au", "2a", 0, 0, 0]], "relaxed_in": "PBE0", "starting_structure": "a measured one from the Crystallography Open Database", "before_relaxation": {"space_group": "Pm-3n", "cell": {"a": 5.208}, "sites": [["Nb", "6c", 0.25, 0, 0.5], ["Au", "2a", 0, 0, 0]]}}, "measured": ["Measured at an unlisted temperature: a = 5.208 Å (Flükiger et al., Physics Letters A, 1969; COD 1510254). The relaxed volume is 0.1% smaller."], "notes_on_the_results": {"notes": ["Relaxed Nb₃Au: space group Pm-3n, 8 atoms in the primitive cell, 17.64 Å³ per atom, 11.19 g/cm³", "Neighbours: Nb has 10 Nb (2 at 2.60 and 8 at 3.19 Å) and 4 Au at 2.91 Å. Au has 12 Nb at 2.91 Å [icosahedron].", "Formation energy: −0.116 eV per atom, from bcc Nb (space group Im-3m) and fcc Au (space group Fm-3m).", "Magnetism: ferromagnetic, with a net moment of 0.94 μB per formula unit (μ₀M = 0.155 T). The moments within atomic spheres, whose radii are about 0.4 of each atom's shortest bond and so grow with it, are Nb 0.18, Au 0.06 μB. This order is the lowest that a search in r²SCAN found from ten collinear starts. In r²SCAN itself, the best order with opposed spins lies 1.5 meV per Nb above parallel spins.", "r²SCAN had relaxed the crystal to 17.76 Å³ per atom.", "Band gap (PBE0): none, so it is a metal."]}, "run_times": {"this_calculation": ["r²SCAN single point, 13 runs: from 6 s (8 atoms, 256 k-points, light settings) to 2.1 min (16 atoms, 128 k-points, spin-polarised, light settings) on 4 vCPUs, summing to 6.4 min.", "r²SCAN single point, 2 runs (16 atoms, 128 k-points, spin-polarised, light settings): 15 to 31 s each on 16 vCPUs (Intel Xeon).", "r²SCAN relaxation (8 atoms, 256 k-points, spin-polarised, 4 steps): 19 s on 4 vCPUs (Intel Xeon).", "PBE0 single point, 2 runs (8 atoms, 5×5×5 k-mesh): 37 s and 3.1 min (spin-polarised) on 16 vCPUs (Intel Xeon).", "PBE0 relaxation (8 atoms, 5×5×5 k-mesh, spin-polarised, 4 steps): 7.8 min on 16 vCPUs (Intel Xeon).", "Together these used 3.8 vCPU-hours."]}}